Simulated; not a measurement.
{"formula": "YBi2O4Se", "space_group": "P4/mmm", "property": "Bader charges", "method": {"name": "r²SCAN, with Bader's analysis of the density", "program": "our DFT code", "known_error": "In our tests on over 100 crystals, our DFT code's and VASP's mean charges of an element differed by 0.01 e in the median, and by about 0.3 e at most, in perchlorates, where our DFT code's match a calculation with all the electrons."}, "notes": ["A Bader charge is not an oxidation state: in a salt it's usually smaller, and in an alloy it also counts how the atoms share the space.", "Our own script averages the atoms' charges, and gives any maximum of the density on a bond between two like atoms of a non-metal or metalloid to those atoms.", "Electrons between the atoms, as in an electride, count as an atom's unless the density has a maximum there.", "The values leave out spin–orbit coupling.", "The remaining notes are on the crystal's structure and ground state.", "Without a U, r²SCAN can turn an insulating oxide or halide with moments into a metal.", "r²SCAN can give a metal moments that are too large, or that the real one lacks, and can choose the wrong order."], "caution": "The crystal's structure or ground state is in some doubt; see the notes after the results.", "structure": {"cell": {"a": 3.843, "c": 9.245}, "sites": [["Y", "1a", 0, 0, 0], ["Bi", "2h", 0.5, 0.5, 0.2715], ["O", "4i", 0, 0.5, 0.1493], ["Se", "1b", 0, 0, 0.5]], "relaxed_in": "r²SCAN", "starting_structure": "a calculated one from the Alexandria database"}, "values": {"mean_charges_e": {"Y": 2.28, "Bi": 1.83, "O": -1.31, "Se": -0.72}, "mean_basin_volumes_Å3": {"Y": 12.0, "Bi": 19.7, "O": 13.2, "Se": 32.4}}, "ground_state": {"method": "r²SCAN", "program": "our DFT code", "energy_above_hull_meV_per_atom": 45, "magnetic_order": "antiferromagnetic", "kind_of_order_is_decided_in_this_method": false}, "notes_on_the_results": {"notes": ["The remaining notes are on the crystal's structure and ground state.", "The magnetic order is undecided, since the lowest states are too close to rank with confidence."]}, "run_times": {"this_property": ["Our DFT code, r²SCAN single point with Bader charges (16 atoms, 324 k-points, spin-polarised): 27 s on 16 vCPUs (AMD EPYC)."]}}